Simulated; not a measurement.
{"formula": "ThCl4", "space_group": "I4_1/amd", "property": "point defect", "of": {"defect": "interstitial Cu"}, "method": {"name": "r²SCAN+rVV10 supercell at one k-point, searched from several starting structures in PBEsol, corrected for its size, and set against HSE06's band edges", "program": "VASP 6.6.1, with our DFT code for the band edges and the permittivity, and pydefect 0.10.1 for the correction"}, "notes": ["Charges from +3 to −1 were calculated, in a supercell of 50 atoms whose images lie 11.3 Å apart. There, at one mean-value k-point, away from Γ, VASP relaxed 14 defect structures with PBEsol, and then, with r²SCAN+rVV10, the best at each charge that the defect held. A relaxation stops, often at its first step in the second functional, once it is predicted to gain under 4 meV more in the first or 8 meV in the second, and that gain is counted. One that runs out of steps may have up to 50 meV left. The size correction (after Kumagai and Oba) uses a static permittivity of 6.5 to 11.2 by axis.", "Each charge's spin was chosen at a k-point that splits degenerate levels, and in PBEsol unless another came close there, so a higher one may be the true one. Only the nearest neighbours are listed, so longer bonds may be left out.", "The remaining notes are on the crystal's structure and ground state.", "A real form can lie above another if it is made at high pressure or temperature. DFT can also misrank two forms, as r²SCAN puts rutile above anatase, and hcp Co above bcc.", "The gap of a halide in r²SCAN+rVV10 is typically 25 to 35% too narrow, by our tests.", "With spin–orbit coupling a gap in r²SCAN+rVV10 is usually too narrow, so it needn't be nearer the real one than the gap without."], "caution": "Some of these results are doubtful; see the notes after them.", "values": {"stable_charges": null, "transition_levels": null, "formation_energy_with_fermi_level_at_valence_band_top_eV": null, "formation_energy_with_fermi_level_in_mid_gap_eV": null}, "structure": {"origin_choice": 2, "cell": {"a": 8.508, "c": 7.46}, "sites": [["Th", "4a", 0, 0.75, 0.125], ["Cl", "16h", 0, 0.0629, 0.2024]], "relaxed_in": "r²SCAN+rVV10", "starting_structure": "a measured one from the Crystallography Open Database"}, "ground_state": {"method": "r²SCAN+rVV10", "program": "our DFT code", "energy_above_hull_meV_per_atom": 14, "magnetic_order": "none"}, "notes_on_the_results": {"notes": ["The band edges are HSE06's, by our DFT code, 5.3 eV apart. Aligned by the mean electrostatic potential, HSE06's valence-band top lies 0.52 eV below r²SCAN+rVV10's, and its conduction-band bottom 0.57 eV above r²SCAN+rVV10's, whose gap is 4.22 eV with the supercell's settings. These values leave out spin–orbit coupling, which narrows the ground state's gap by 0.13 eV. Unless it is said below, a deep level stays put while those edges move, so its depth changes by that edge's shift.", "The defect's levels aren't settled, since at a charge of −1 the whole cell rearranged. Started from the same rearrangement, the perfect supercell gains nothing that matters in PBEsol, so the rearrangement is the defect's own, and reaches too far for this cell.", "The study goes on without counting those runs of the defect, so none of the numbers below is settled. That leaves no calculated state at a charge of −1, though one there may be stable. It may lie far lower, so any formation energy below may be far too high, and any charge beyond those that were calculated is a guess. As the Fermi level rises through the gap, the defect's charge goes from +2 to +1, then 0. (+2/+1) lies 1.07 eV above the valence-band top and 4.24 eV below the conduction-band bottom. (+1/0) lies 4.34 eV above the valence-band top and 0.98 eV below the conduction-band bottom: its electron traps itself on a single Th (one with 8 Cl neighbours). That comes from the closed shell's own orbital, counted from the band edge, which avoids the self-interaction that spreads such a carrier. This level moves with that edge, so HSE06's shift is no part of its depth.", "At a charge of +1, it has 4 Cl at 2.27 to 2.32 Å. At a charge of +2, with one unpaired electron and 60% of the atoms' spin on one Cu, it has 4 Cl at 2.21 to 2.28 Å. At a charge of 0 the defect has the trapped electron. 97% of its orbital is on one Th. The Th's 8 bonds to Cl, of 2.69 to 3.07 Å, lengthen by between 0.08 and 0.12 Å.", "Formation energy, not settled: 0.75 eV with the Fermi level in mid-gap (−2.99 eV at the valence-band top and 2.43 eV at the conduction-band bottom), under the conditions of growth that favour the defect most, with a chemical potential, counted from the element at 0 K, of 0.00 eV for Cu, in equilibrium with elemental Cu. Where the energy is below zero, the defect would form until it had moved the Fermi level.", "At a charge of +2 the defect can capture an electron from the conduction-band bottom, which frees 4.24 eV. Its luminescence isn't settled, since its levels aren't, so these numbers are only for information. The atoms then move, by 13.6 amu^½ Å in mass-weighted distance, and give 0.95 eV to phonons, so the emission peaks at 3.30 eV. Of that relaxation, 0.23 eV is the correction for the cell's size, mostly for the ions' polarisation beyond it. The motion and its forces are only those within the cell. By the forces that set off that motion, the phonons' mean energy is 23 meV, and so the Huang–Rhys factor is 40. That makes the band 0.35 eV wide at half its height in the cold, and 0.54 eV at 300 K. The two states' parabolas cross 2.9 eV up, which is the classical barrier to capture without light. Any error in HSE06's gap passes into these energies.", "At a charge of −1 at least one starting structure didn't settle, or rearranged the whole cell, and is left out. Where Cu has a partly filled d or f shell, its levels are less sure, since r²SCAN misplaces such a shell. Much of the conduction-band bottom lies on Th, whose 5f levels r²SCAN+rVV10 misplaces, so the defect's levels are less sure than usual.", "These further numbers aren't settled. A state at a charge of −1 isn't counted, since the whole cell rearranged. If it is counted, then by r²SCAN+rVV10's own states, at +3, +2, +1, 0 and −1, without the trapped one, (+1/−1) lies 1.08 eV below the conduction-band bottom.", "The remaining notes are on the crystal's structure and ground state.", "The crystal lies 14 meV per atom above another structure of this formula, one from the Materials Project in space group I4_1/a."], "on_the_method": {"known_error": "This sort of defect wasn't checked systematically, but donors' levels deeper than 0.1 eV were 0.4 eV from measured ones on average, and anion vacancies' 0.6 eV; formation energies were 0.5 eV off for Schottky and Frenkel pairs, nearly all in halides, and a like calculation of neutral oxygen vacancies was 0.8 eV off."}}, "run_times": {"this_property": ["Our DFT code, r²SCAN single point, 2 runs (10 atoms): 5 s (32 k-points) and 11 s (144 k-points) on 4 vCPUs (AMD EPYC).", "Our DFT code, r²SCAN single point with band energies, 3 runs (10 atoms, 32 k-points): from 6 s (bands at 17 k-points) to 11 s (bands at 18 k-points) on 4 vCPUs (AMD EPYC), summing to 25 s.", "Our DFT code, HSE06 single point with band energies, 2 runs (10 atoms, 3×3×3 k-mesh): 25 s (bands at 1 k-point) and 33 s (bands at 2 k-points) on 16 vCPUs (AMD EPYC).", "Our DFT code, r²SCAN single point with band energies (10 atoms, 4×4×4 k-mesh, bands at 4 k-points): 8 s on 4 vCPUs (AMD EPYC).", "Our DFT code, r²SCAN DFPT Γ-point phonons, permittivity and Born charges with their ground state (10 atoms, 32 k-points, further k-points of its own for the field's response): 18 s on 16 vCPUs (AMD EPYC).", "pydefect, finite-size charge corrections, 27 runs: 2 to 3 s each on 4 vCPUs, summing to 58 s.", "Its runs, timed or not, include those on the perfect crystal, and any on an element, but not those behind its hull of competing phases."]}}